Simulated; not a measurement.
{"series": "Ions by the loss of X from B(NHMe)X2, in the gas", "what_changes": "the ligand X", "about": "These values are gathered from the members' own records, and the series may have further members that aren't given here. A pair of members is compared in the methods that have both. The methods disagree on it if two put it in opposite orders, each by more than any stated margin, and it's otherwise too close to tell if one is within that margin. Signs are counted likewise. A percentage is null where the mean size is within the margin. Agreement between methods doesn't show that they're right.", "quantities": [{"quantity": "the threshold at 0 K of dissociative attachment, with the electron on what is lost, in eV", "methods_and_checks": ["A threshold is the least energy that an electron has to bring for the parts at rest, with no barrier or resonance calculated, and a negative one means that the step gives out energy. Single points in PySCF, in a triple-zeta basis with diffuse functions (quadruple zeta for CCSD(T)), on ωB97X-D3(BJ) structures, with a shared spin–orbit shift and, unless the value is vertical, zero-point energy. A member may never have been made. Each ion has the lowest form that any start reached. Other isomers weren't searched for, and may lie lower. Thresholds of attachment aren't checked against measurements."], "members": [{"member": "e⁻ + BH2(NHMe) → BH(NHMe) + H⁻ (X = H)", "ωB97M-V": 3.81, "PBE0-D3(BJ)": 3.75, "r²SCAN-D4": 3.61, "B2GP-PLYP-D3(BJ)": 3.94, "CCSD(T)": 3.8}, {"member": "e⁻ + BMe2(NHMe) → BMe(NHMe) + CH3⁻ (X = Me)", "ωB97M-V": 4.41, "PBE0-D3(BJ)": 4.32, "r²SCAN-D4": 4.15, "B2GP-PLYP-D3(BJ)": 4.33, "CCSD(T)": 4.31}, {"member": "e⁻ + BCl2(NHMe) → BCl(NHMe) + Cl⁻ (X = Cl)", "ωB97M-V": 1.69, "PBE0-D3(BJ)": 1.59, "r²SCAN-D4": 1.47, "B2GP-PLYP-D3(BJ)": 1.61, "CCSD(T)": 1.63}], "agreement": {"margin": 0.05, "all methods": {"on_each_member's_sign": {"agree": 3, "disagree": 0}, "on_each_pair's_order": {"agree": 3, "disagree": 0}}, "PBE0-D3(BJ) against ωB97M-V": {"on_each_member's_sign": {"agree": 3, "disagree": 0}, "on_each_pair's_order": {"agree": 3, "disagree": 0}, "mean_difference": -0.0833, "mean_absolute_difference_as_percent_of_the_mean_size": 2.5, "mean_absolute_difference_in_changes_between_members_as_percent_of_their_mean_size": 1.5}, "r²SCAN-D4 against ωB97M-V": {"on_each_member's_sign": {"agree": 3, "disagree": 0}, "on_each_pair's_order": {"agree": 3, "disagree": 0}, "mean_difference": -0.227, "mean_absolute_difference_as_percent_of_the_mean_size": 6.9, "mean_absolute_difference_in_changes_between_members_as_percent_of_their_mean_size": 2.2}, "B2GP-PLYP-D3(BJ) against ωB97M-V": {"on_each_member's_sign": {"agree": 3, "disagree": 0}, "on_each_pair's_order": {"agree": 3, "disagree": 0}, "mean_difference": -0.01, "mean_absolute_difference_as_percent_of_the_mean_size": 2.9, "mean_absolute_difference_in_changes_between_members_as_percent_of_their_mean_size": 7.7}, "CCSD(T) against ωB97M-V": {"on_each_member's_sign": {"agree": 3, "disagree": 0}, "on_each_pair's_order": {"agree": 3, "disagree": 0}, "mean_difference": -0.0567, "mean_absolute_difference_as_percent_of_the_mean_size": 1.7, "mean_absolute_difference_in_changes_between_members_as_percent_of_their_mean_size": 3.3}}}, {"quantity": "the threshold at 0 K of dissociative ionisation, in eV", "methods_and_checks": ["A threshold is the least energy that an electron has to bring for the parts at rest, with no barrier or resonance calculated, and a negative one means that the step gives out energy. Single points in PySCF, in a triple-zeta basis with diffuse functions (quadruple zeta for CCSD(T)), on ωB97X-D3(BJ) structures, with a shared spin–orbit shift and, unless the value is vertical, zero-point energy. A member may never have been made. Each ion has the lowest form that any start reached. Other isomers weren't searched for, and may lie lower. The check that follows covers only the members that are marked as within it. On 16 measured thresholds of dissociative ionisation (of halomethanes, three hydrides and three carbonyls), ωB97M-V is off by a mean of 0.25 eV (2.1%), which passes the limit of 3% that was set beforehand, as do its trends."], "members": [{"member": "e⁻ + BH2(NHMe) → BH(NHMe)⁺ + H + 2 e⁻ (X = H)", "ωB97M-V": 11.06, "PBE0-D3(BJ)": 11.09, "r²SCAN-D4": 11.12, "B2GP-PLYP-D3(BJ)": 11.03, "CCSD(T)": 11.15}, {"member": "e⁻ + BMe2(NHMe) → BMe(NHMe)⁺ + CH3 + 2 e⁻ (X = Me)", "ωB97M-V": 10.19, "PBE0-D3(BJ)": 10.22, "r²SCAN-D4": 10.04, "B2GP-PLYP-D3(BJ)": 10.12, "CCSD(T)": 10.29}, {"member": "e⁻ + BCl2(NHMe) → BCl(NHMe)⁺ + Cl + 2 e⁻ (X = Cl)", "ωB97M-V": 11.75, "PBE0-D3(BJ)": 11.81, "r²SCAN-D4": 11.79, "B2GP-PLYP-D3(BJ)": 11.68, "CCSD(T)": 11.79}], "agreement": {"margin": 0.05, "all methods": {"on_each_member's_sign": {"agree": 3, "disagree": 0}, "on_each_pair's_order": {"agree": 3, "disagree": 0}}, "PBE0-D3(BJ) against ωB97M-V": {"on_each_member's_sign": {"agree": 3, "disagree": 0}, "on_each_pair's_order": {"agree": 3, "disagree": 0}, "mean_difference": 0.04, "mean_absolute_difference_as_percent_of_the_mean_size": 0.4, "mean_absolute_difference_in_changes_between_members_as_percent_of_their_mean_size": 1.9}, "r²SCAN-D4 against ωB97M-V": {"on_each_member's_sign": {"agree": 3, "disagree": 0}, "on_each_pair's_order": {"agree": 3, "disagree": 0}, "mean_difference": -0.0167, "mean_absolute_difference_as_percent_of_the_mean_size": 0.8, "mean_absolute_difference_in_changes_between_members_as_percent_of_their_mean_size": 13.5}, "B2GP-PLYP-D3(BJ) against ωB97M-V": {"on_each_member's_sign": {"agree": 3, "disagree": 0}, "on_each_pair's_order": {"agree": 3, "disagree": 0}, "mean_difference": -0.0567, "mean_absolute_difference_as_percent_of_the_mean_size": 0.5, "mean_absolute_difference_in_changes_between_members_as_percent_of_their_mean_size": 2.6}, "CCSD(T) against ωB97M-V": {"on_each_member's_sign": {"agree": 3, "disagree": 0}, "on_each_pair's_order": {"agree": 3, "disagree": 0}, "mean_difference": 0.0767, "mean_absolute_difference_as_percent_of_the_mean_size": 0.7, "mean_absolute_difference_in_changes_between_members_as_percent_of_their_mean_size": 3.8}}}, {"quantity": "the threshold at 0 K of dissociative attachment, with the electron on what remains, in eV", "methods_and_checks": ["A threshold is the least energy that an electron has to bring for the parts at rest, with no barrier or resonance calculated, and a negative one means that the step gives out energy. Single points in PySCF, in a triple-zeta basis with diffuse functions (quadruple zeta for CCSD(T)), on ωB97X-D3(BJ) structures, with a shared spin–orbit shift and, unless the value is vertical, zero-point energy. A member may never have been made. Each ion has the lowest form that any start reached. Other isomers weren't searched for, and may lie lower. Thresholds of attachment aren't checked against measurements."], "members": [{"member": "e⁻ + BH2(NHMe) → BH(NHMe)⁻ + H (X = H)", "ωB97M-V": 4.57, "PBE0-D3(BJ)": 4.49, "r²SCAN-D4": 4.49, "B2GP-PLYP-D3(BJ)": 4.6, "CCSD(T)": 4.5}, {"member": "e⁻ + BMe2(NHMe) → BMe(NHMe)⁻ + CH3 (X = Me)", "ωB97M-V": 4.39, "PBE0-D3(BJ)": 4.31, "r²SCAN-D4": 4.11, "B2GP-PLYP-D3(BJ)": 4.28, "CCSD(T)": 4.19}, {"member": "e⁻ + BCl2(NHMe) → BCl(NHMe)⁻ + Cl (X = Cl)", "ωB97M-V": 4.5, "PBE0-D3(BJ)": 4.59, "r²SCAN-D4": 4.57, "B2GP-PLYP-D3(BJ)": 4.53, "CCSD(T)": 4.41}], "agreement": {"margin": 0.05, "all methods": {"on_each_member's_sign": {"agree": 3, "disagree": 0}, "on_each_pair's_order": {"agree": 2, "disagree": 1}}, "PBE0-D3(BJ) against ωB97M-V": {"on_each_member's_sign": {"agree": 3, "disagree": 0}, "on_each_pair's_order": {"agree": 2, "disagree": 1}, "mean_difference": -0.0233, "mean_absolute_difference_as_percent_of_the_mean_size": 1.9, "mean_absolute_difference_in_changes_between_members_as_percent_of_their_mean_size": 94.4}, "r²SCAN-D4 against ωB97M-V": {"on_each_member's_sign": {"agree": 3, "disagree": 0}, "on_each_pair's_order": {"agree": 2, "disagree": 1}, "mean_difference": -0.0967, "mean_absolute_difference_as_percent_of_the_mean_size": 3.2, "mean_absolute_difference_in_changes_between_members_as_percent_of_their_mean_size": 194.4}, "B2GP-PLYP-D3(BJ) against ωB97M-V": {"on_each_member's_sign": {"agree": 3, "disagree": 0}, "on_each_pair's_order": {"agree": 3, "disagree": 0}, "mean_difference": -0.0167, "mean_absolute_difference_as_percent_of_the_mean_size": 1.3, "mean_absolute_difference_in_changes_between_members_as_percent_of_their_mean_size": 77.8}, "CCSD(T) against ωB97M-V": {"on_each_member's_sign": {"agree": 3, "disagree": 0}, "on_each_pair's_order": {"agree": 3, "disagree": 0}, "mean_difference": -0.12, "mean_absolute_difference_as_percent_of_the_mean_size": 2.7, "mean_absolute_difference_in_changes_between_members_as_percent_of_their_mean_size": 72.2}}}]}